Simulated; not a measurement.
{"formula": "Ir3S4", "space_group": "C2/m", "property": "electric field gradients and quadrupole couplings", "method": {"name": "r²SCAN", "program": "dft", "known_error": "These runs use's own PAW data, which differ from the ground state's."}, "notes": ["The gradients are for atoms at rest. Vzz is the tensor's principal value of largest size. A coupling is the size of eQVzz/h, for the isotope's tabulated quadrupole moment Q (Stone, IAEA, INDC(NDS)-0833, 2021). A site's number counts its element's sites in the structure's order.", "Spin–orbit coupling is left out, which can move the gradients at and beside Ir. In our tests it moved some heavy elements' by next to nothing, and Bi's in Bi₂Se₃ by over half."], "caution": "Some of these results are doubtful; see the notes after them.", "structure": {"cell": {"a": 10.46, "b": 10.823, "c": 6.285, "beta": 108.14}, "sites": [["Ir", "2a", 0, 0, 0], ["Ir", "4h", 0, 0.1616, 0.5], ["Ir", "4i", 0.3492, 0, 0.5558], ["Ir", "8j", 0.1362, 0.3535, 0.0478], ["S", "4i", 0.117, 0, 0.389], ["S", "4i", 0.4142, 0, 0.2315], ["S", "8j", 0.1259, 0.1583, 0.8856], ["S", "8j", 0.1472, 0.2916, 0.3961]], "relaxed_in": "r²SCAN", "starting_structure": "a guess, made by putting other elements into another crystal's structure, and relaxing or resizing it with learned potentials"}, "values": {"sites": {"Ir1": {"Vzz_1e21_V_per_m2": 12.3, "asymmetry": 0.64, "Vzz_axis": "at 63° to its shortest bond (to S)", "isotope": "191Ir", "quadrupole_coupling_size_MHz": 242, "highest_NQR_line_MHz": 129}, "Ir2": {"Vzz_1e21_V_per_m2": 12.2, "asymmetry": 0.77, "Vzz_axis": "at 45° to its shortest bond (to S)", "isotope": "191Ir", "quadrupole_coupling_size_MHz": 241, "highest_NQR_line_MHz": 132}, "Ir3": {"Vzz_1e21_V_per_m2": 10.8, "asymmetry": 0.36, "Vzz_axis": "towards a neighbouring S", "isotope": "191Ir", "quadrupole_coupling_size_MHz": 214, "highest_NQR_line_MHz": 109}, "Ir4": {"Vzz_1e21_V_per_m2": 10.3, "asymmetry": 0.47, "Vzz_axis": "at 72° to its shortest bond (to S)", "isotope": "191Ir", "quadrupole_coupling_size_MHz": 203, "highest_NQR_line_MHz": 105}, "S1": {"Vzz_1e21_V_per_m2": 2.35, "asymmetry": 0.11, "isotope": "33S", "quadrupole_coupling_size_MHz": 3.94, "highest_NQR_line_MHz": 1.98}, "S2": {"Vzz_1e21_V_per_m2": -3.82, "asymmetry": 0.64, "isotope": "33S", "quadrupole_coupling_size_MHz": 6.41, "highest_NQR_line_MHz": 3.42}, "S3": {"Vzz_1e21_V_per_m2": 2.36, "asymmetry": 0.48, "isotope": "33S", "quadrupole_coupling_size_MHz": 3.96, "highest_NQR_line_MHz": 2.06}, "S4": {"Vzz_1e21_V_per_m2": 12.7, "asymmetry": 0.42, "isotope": "33S", "quadrupole_coupling_size_MHz": 21.4, "highest_NQR_line_MHz": 11.0}}}, "ground_state": {"method": "r²SCAN", "program": "dft", "energy_above_hull_meV_per_atom": 9, "magnetic_order": "none"}, "notes_on_the_results": {"notes": ["By Löwdin's projections in the DFT code, Ir1's d orbitals hold 7.87 electrons, and dxy + dx²−y² − (dxz + dyz)/2 − dz² is −0.02, with z along the axis of Vzz; Ir2's d orbitals hold 7.87 electrons, and dxy + dx²−y² − (dxz + dyz)/2 − dz² is +0.07, with z along the axis of Vzz; Ir3's d orbitals hold 7.94 electrons, and dxy + dx²−y² − (dxz + dyz)/2 − dz² is +0.15, with z along the axis of Vzz. These counts move charge from anions to cations, so they compare only between sites with like neighbours, and to about 0.03 electron. A positive imbalance makes Vzz more positive, but uneven p orbitals, which aren't counted, often outweigh it.", "The gradient at Ir1, Ir2, Ir3 and Ir4 is less sure than the known error says.", "At S1, S2, S3 and S4, a coarser mesh of k-points may change the gradient by up to a quarter, or by 0.04 × 10²¹ V/m² where it is small."]}, "run_times": {"this_property": ["r²SCAN single point with electric field gradients (21 atoms, 600 k-points): 56 s on 16 vCPUs (Intel Xeon).", "r²SCAN single point with electric field gradients on a coarser k-mesh as a check (21 atoms, 288 k-points): 1.7 min on 4 vCPUs (Intel Xeon).", "r²SCAN single point (21 atoms, 288 k-points): 31 s on 16 vCPUs (AMD EPYC).", "Together these used 30 vCPU-minutes."]}}